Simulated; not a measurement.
{"title": "PH₃(g) → PH₂* + H*, at two bonded surface atoms (bare Ga and bare As) on GaAs(111)A-2×2", "sort": "dissociative adsorption", "process": "epitaxy on GaAs from the vapour, or its doping, pretreatment or contamination", "equation": "PH₃(g) → PH₂* + H*", "surface": "GaAs(111)A-2×2: one Ga vacancy in each 2×2 unit. It is clean. The site is two bonded surface atoms (Ga and As), which are bare. In the equation, * marks a group on the surface.", "molecules": ["phosphine"], "series": [{"series": "dissociative adsorption, as the face changes (reaction: PH₃(g) → PH₂* + H*; crystal: GaAs; cover of the other sites: none)", "what_changes": "the face", "here": "(111)A-2×2, at two bonded surface atoms (bare Ga and bare As)"}, {"series": "dissociative adsorption, as the reaction changes (crystal: GaAs; face: (111)A-2×2; cover of the other sites: none; at two bonded surface atoms (bare Ga and bare As))", "what_changes": "the reaction", "here": "PH₃(g) → PH₂* + H*"}, {"series": "dissociative adsorption, as the crystal changes (reaction: PH₃(g) → PH₂* + H*; face: (111)A-2×2; cover of the other sites: none; site: two bonded surface atoms)", "what_changes": "the crystal", "here": "GaAs, at two bonded surface atoms (bare Ga and bare As)"}], "method": {"slab": "The slab has 8 atomic layers, and was built at the bulk's r²SCAN+rVV10 lattice constants. Its lowest two layers are held, as is the underside's ending of H on three dangling bonds in four. The top's reconstruction and cover were chosen, and weren't tested against others. For this record DFT relaxed all but the 33 held atoms of the slab's 102 (Ga₄₅As₄₈H₉), in a periodic cell of 13.83 by 13.83 Å at 60° (1.66 nm²) that is 30 Å high.", "dft": "Plane-wave PAW DFT in our DFT code, with a cutoff of 510 eV (around which the plane waves fade out), a 2×2 mesh of k-points shifted from Γ by 0.5 and 0.5 of a step, Gaussian smearing of 0.02 eV and a dipole correction. Each gas is one molecule in a box, at the same cutoff. Structures were converged on r²SCAN+rVV10's own forces, to 0.03 eV/Å unless a doubt says otherwise, by our optimiser, in which a learned potential only chooses the next point. Each energy is then a single point with a search for lower electronic states, magnetic ones included. The values in HSE06-D3(BJ), rev-vdW-DF2, RPBE and ωB97M-V are such single points on r²SCAN+rVV10's structures, and not those methods' own minima or saddles. RPBE has no dispersion term, so can put a state that dispersion binds, as it does a large adsorbed molecule, far too high.", "search": "Paths were searched with the potential PET-MAD (PET-MAD-S 1.6, learned from r²SCAN without spin), with D3(BJ) added. From 2 choices of reacting atoms it relaxed 107 poses with the bonds half made, tried to climb from 16 of them to saddles, and drove the bonds from 10 other starts, and found 20 paths, repeats included. The choices were of these sorts: PH₂ goes to the Ga atom and H to the As atom; PH₂ goes to the As atom and H to the Ga atom. 4 of the lowest paths were then tried in DFT. The record gives one that runs downhill from the gas if there is one, and otherwise the lowest, preferring those without side reactions. Each saddle has a negative curvature in DFT, and was followed down on both sides. A lower path, or another reaction altogether, may exist. Any barrier between the gas and the path's start wasn't searched for in DFT.", "zero_point_terms": "They are harmonic, from the vibrations of 10 atoms at and around the reacting bonds, with all the others held. Each is for r²SCAN+rVV10's own states, and needn't suit a method whose value is between others.", "warnings": "The optimiser's points go through the program's interface for dynamics, which can warn of a trajectory's energy whenever the search jumps to an unrelated structure. A real change of electronic state at a given structure shows against its single point, and is then listed as a doubt."}, "known_errors": ["This sort of step missed our check against measurements. Against 3 measured activation energies of hydrides' and HCl's sticking on Si(001) and Ge(001), with zero-point terms added and the lowest of our mechanisms for each, r²SCAN+rVV10 was off by 0.33 eV on average (98% of their mean size), and too low in each. On the same structures the error was 0.26 eV (77%) in HSE06-D3(BJ), 0.21 eV (62%) in rev-vdW-DF2, 0.19 eV (57%) in RPBE. An apparent activation energy of sticking is only a rough measure of the saddle's energy from the gas.", "In 94 random steps of this kind, a second search with two to four times the tries found a path more than 0.1 eV lower, or one with no barrier, in 6, where barriers averaged 1.0 eV. Six slower ones hadn't ended, and neither search can find a mechanism that wasn't among its routes.", "On our structures, mostly of non-metals, VASP's single points repeated 133 of r²SCAN+rVV10's barriers to 0.008 eV on average (1% of their mean size), and 159 reaction energies to 0.012 eV (1%). A finer k-mesh moved such values by under 0.01 eV on average (under 1%), and by 0.17 eV at most.", "Energies are electronic ones, extrapolated to no smearing, with no zero-point, thermal or entropy terms and no spin–orbit coupling. They hold for this slab and coverage, and the slab's size wasn't varied for this case."], "reacting_bonds": {"site_and_mechanism": "PH₂ goes to the Ga atom and H to the As atom", "bonds_to_form": ["P103–Ga4", "H104–As13"], "bonds_to_break": ["P103–H104"]}, "outcome": "One saddle was found on the path.", "values": [{"quantity": "barrier", "definition": "The energy of the saddle less that of the path's start.", "eV": {"r²SCAN+rVV10": 1.21, "HSE06-D3(BJ)": 1.26, "rev-vdW-DF2": 1.21, "RPBE": 1.24, "ωB97M-V": 1.51}, "agreement": "The slab's 4 methods with dispersion span 0.30 eV, or 25% of r²SCAN+rVV10's value.", "zero_point_term_to_add_eV": {"r²SCAN+rVV10": -0.11}}, {"quantity": "saddle's energy from the gas", "definition": "The energy of the saddle less that of the reactants apart. It's negative where the saddle lies below the gas's level.", "eV": {"r²SCAN+rVV10": 0.67, "HSE06-D3(BJ)": 0.63, "rev-vdW-DF2": 0.79, "RPBE": 1.2, "ωB97M-V": 1.04}, "agreement": "The slab's 4 methods with dispersion agree on the sign, and span 0.41 eV, or 61% of r²SCAN+rVV10's value. RPBE, without dispersion, has the same sign as r²SCAN+rVV10.", "zero_point_term_to_add_eV": {"r²SCAN+rVV10": -0.04}}, {"quantity": "reverse barrier", "definition": "The energy of the saddle less that of the path's end.", "eV": {"r²SCAN+rVV10": 0.99, "HSE06-D3(BJ)": 1.04, "rev-vdW-DF2": 0.9, "RPBE": 1.0, "ωB97M-V": 1.32}, "agreement": "The slab's 4 methods with dispersion span 0.42 eV, or 42% of r²SCAN+rVV10's value.", "zero_point_term_to_add_eV": {"r²SCAN+rVV10": -0.06}}, {"quantity": "adsorption energy", "definition": "The energy of the path's start less that of the reactants apart. It's negative where the gas binds, before it reacts. Only places near the reacting sites were searched.", "eV": {"r²SCAN+rVV10": -0.54, "HSE06-D3(BJ)": -0.64, "rev-vdW-DF2": -0.42, "RPBE": -0.05, "ωB97M-V": -0.47}, "agreement": "The slab's 4 methods with dispersion agree on the sign, and span 0.22 eV, or 41% of r²SCAN+rVV10's value. RPBE, without dispersion, has the same sign as r²SCAN+rVV10.", "zero_point_term_to_add_eV": {"r²SCAN+rVV10": 0.07}}, {"quantity": "reaction energy", "definition": "The energy of the path's end less that of the reactants apart. It's negative where the step releases energy. The product is the minimum in which this path ends, and may not be the lowest.", "eV": {"r²SCAN+rVV10": -0.32, "HSE06-D3(BJ)": -0.41, "rev-vdW-DF2": -0.11, "RPBE": 0.2, "ωB97M-V": -0.28}, "agreement": "The slab's 4 methods with dispersion agree on the sign, and span 0.30 eV, or 94% of r²SCAN+rVV10's value. RPBE, without dispersion, has the opposite sign to r²SCAN+rVV10.", "zero_point_term_to_add_eV": {"r²SCAN+rVV10": 0.02}}], "rate_constants": {"about": "log₁₀ of rates in s⁻¹ over one saddle at one site, by harmonic transition-state theory. Each takes its method's energies, and r²SCAN+rVV10's quantum vibrations of the atoms that the zero-point terms cover, with those under 50 cm⁻¹ raised to that. The spread is that of the methods with dispersion. It isn't the whole error, since tunnelling, other paths, anharmonic motion and the other atoms' entropy are left out. None is given where a barrier is too low for the theory, or from a molecule that the method binds by under 3kT. They haven't been checked against measurements, and aren't rates of growth or etching.", "tables": [{"of": "From the gas over the saddle. It's for a free site and an ideal gas at 1 Torr, and holds while adsorbed molecules mostly desorb again. None is given where they would mostly fill the site.", "rates": [{"celsius": 400, "log10_per_second": {"r²SCAN+rVV10": -2.6, "HSE06-D3(BJ)": -2.3, "rev-vdW-DF2": -3.5, "RPBE": -6.6, "ωB97M-V": -5.4}, "spread_in_decades": 3.1}, {"celsius": 550, "log10_per_second": {"r²SCAN+rVV10": -1.6, "HSE06-D3(BJ)": -1.4, "rev-vdW-DF2": -2.4, "RPBE": -4.9, "ωB97M-V": -3.9}, "spread_in_decades": 2.5}, {"celsius": 700, "log10_per_second": {"r²SCAN+rVV10": -0.9, "HSE06-D3(BJ)": -0.7, "rev-vdW-DF2": -1.6, "RPBE": -3.7, "ωB97M-V": -2.8}, "spread_in_decades": 2.1}]}, {"of": "From the path's start over the saddle. The molecule can desorb instead, so this doesn't rank gases by how readily they react.", "rates": [{"celsius": 400, "log10_per_second": {"r²SCAN+rVV10": 3.6, "HSE06-D3(BJ)": 3.3, "rev-vdW-DF2": 3.7, "RPBE": null, "ωB97M-V": 1.4}, "spread_in_decades": 2.3}, {"celsius": 550, "log10_per_second": {"r²SCAN+rVV10": 5.2, "HSE06-D3(BJ)": 4.9, "rev-vdW-DF2": 5.2, "RPBE": null, "ωB97M-V": 3.3}, "spread_in_decades": 1.9}, {"celsius": 700, "log10_per_second": {"r²SCAN+rVV10": 6.3, "HSE06-D3(BJ)": 6.0, "rev-vdW-DF2": 6.3, "RPBE": null, "ωB97M-V": 4.7}, "spread_in_decades": 1.6}]}, {"of": "Backwards from the path's end over the saddle.", "rates": [{"celsius": 400, "log10_per_second": {"r²SCAN+rVV10": 5.4, "HSE06-D3(BJ)": 5.0, "rev-vdW-DF2": 6.1, "RPBE": 5.3, "ωB97M-V": 3.0}, "spread_in_decades": 3.1}, {"celsius": 550, "log10_per_second": {"r²SCAN+rVV10": 6.7, "HSE06-D3(BJ)": 6.4, "rev-vdW-DF2": 7.2, "RPBE": 6.6, "ωB97M-V": 4.7}, "spread_in_decades": 2.5}, {"celsius": 700, "log10_per_second": {"r²SCAN+rVV10": 7.6, "HSE06-D3(BJ)": 7.3, "rev-vdW-DF2": 8.1, "RPBE": 7.5, "ωB97M-V": 5.9}, "spread_in_decades": 2.2}]}]}, "states": {"about": "All of these are r²SCAN+rVV10's, unless a key names another method. An atom's number is its place in the cell, and a bonded neighbour is any atom within about 1.3 times the sum of the covalent radii, which at a saddle can be a mere contact. Energies count from the surface before the step, with any arriving gas far away. An imaginary wavenumber is from DFT's curvature along a direction that the optimiser's model gave, so its size is a lower limit. Stiff vibrations are the harmonic ones above 1300 cm⁻¹, of the atoms around the reacting bonds alone. A slab's gap and edges are those of the whole thin slab at its k-points, surface states and underside included, so they aren't the material's own. Those points omit Γ, so they can overstate even the slab's gap, and serve only to compare states. Where a molecule has no bound empty level, its LUMO is a state of its box. The dipole is the whole cell's, and is positive where its positive end is on top.", "in_order": [{"state": "the surface before the step", "is": "a minimum", "bonded_neighbours_Å": {"Ga4": "As13 2.40, As17 2.40, As14 2.49", "As13": "Ga4 2.40, Ga3 2.40, Ga25 2.50"}, "bader_charges_e": {"Ga4": 0.63, "As13": -0.56}, "gap_eV": {"r²SCAN+rVV10": 1.33, "HSE06-D3(BJ)": 1.68}, "band_edges_from_the_vacuum_eV": {"r²SCAN+rVV10": {"highest_filled": -4.57, "lowest_empty": -3.23}, "HSE06-D3(BJ)": {"highest_filled": -4.68, "lowest_empty": -2.99}}, "dipole_e_Å": 0.04}, {"state": "the arriving gas", "is": "a molecule of PH₃", "lengths_Å": {"P103–H104": 1.42}, "stiff_vibrations_per_cm": [2395, 2403, 2405], "bonded_neighbours_Å": {"P103": "H104 1.42, H105 1.42, H106 1.42", "H104": "P103 1.42"}, "bader_charges_e": {"P103": 1.52, "H104": -0.51}, "homo_lumo_gap_eV": {"r²SCAN+rVV10": 6.77, "HSE06-D3(BJ)": 6.92}}, {"state": "the path's start", "is": "a minimum", "energy_eV": -0.54, "lengths_Å": {"P103–Ga4": 2.54, "H104–As13": 3.82, "P103–H104": 1.41}, "stiff_vibrations_per_cm": [2417, 2435, 2449], "bonded_neighbours_Å": {"Ga4": "As17 2.42, As13 2.43, As14 2.51, P103 2.54", "As13": "Ga3 2.39, Ga4 2.43, Ga25 2.48", "P103": "H104 1.41, H105 1.41, H106 1.41, Ga4 2.54", "H104": "P103 1.41"}, "bader_charges_e": {"Ga4": 0.68, "As13": -0.59, "P103": 1.59, "H104": -0.49, "sum over the atoms from the gas": 0.11}, "gap_eV": {"r²SCAN+rVV10": 1.35, "HSE06-D3(BJ)": 1.7}, "dipole_e_Å": 0.52}, {"state": "the saddle", "is": "a saddle", "energy_eV": 0.67, "lengths_Å": {"P103–Ga4": 2.39, "H104–As13": 1.74, "P103–H104": 1.8}, "angles_deg": {"H104–P103–Ga4": 79, "P103–H104–As13": 120}, "imaginary_wavenumber_per_cm": 798, "stiff_vibrations_per_cm": [2321, 2423], "bonded_neighbours_Å": {"Ga4": "P103 2.39, As17 2.42, As13 2.47, As14 2.51", "As13": "H104 1.74, Ga3 2.39, Ga4 2.47, Ga25 2.47", "P103": "H106 1.41, H105 1.43, H104 1.80, Ga4 2.39", "H104": "As13 1.74, P103 1.80"}, "bader_charges_e": {"Ga4": 0.72, "As13": -0.55, "P103": 0.79, "H104": 0.02, "sum over the atoms from the gas": -0.2}, "gap_eV": {"r²SCAN+rVV10": 1.35, "HSE06-D3(BJ)": 1.71}, "dipole_e_Å": 0.09}, {"state": "the path's end", "is": "a minimum", "energy_eV": -0.32, "lengths_Å": {"P103–Ga4": 2.34, "H104–As13": 1.51, "P103–H104": 3.99}, "stiff_vibrations_per_cm": [2154, 2358, 2373], "bonded_neighbours_Å": {"Ga4": "P103 2.34, As17 2.45, As13 2.49, As14 2.50", "As13": "H104 1.51, Ga3 2.40, Ga25 2.46, Ga4 2.49", "P103": "H105 1.42, H106 1.42, Ga4 2.34", "H104": "As13 1.51"}, "bader_charges_e": {"Ga4": 0.77, "As13": -0.33, "P103": 0.7, "H104": -0.17, "sum over the atoms from the gas": -0.48}, "gap_eV": {"r²SCAN+rVV10": 1.33, "HSE06-D3(BJ)": 1.7}, "dipole_e_Å": -0.18}]}, "structures": {"about": "Positions in Å of the reacting groups and the atoms that hold them, with the vacuum along +z. The slab is periodic in its plane, so two bonded atoms may be printed a cell apart. The minima and saddles are r²SCAN+rVV10's.", "the path's start": "Ga3 12.59 2.15 17.43; Ga4 9.38 3.99 17.64; As13 10.23 1.73 17.39; As14 6.89 4.00 17.28; As17 10.23 6.25 17.40; Ga25 10.37 1.97 14.93; P103 9.09 3.83 20.16; H104 8.39 2.69 20.60; H105 8.40 4.81 20.91; H106 10.23 3.71 20.99", "the saddle": "Ga3 12.71 2.16 17.45; Ga4 9.35 4.10 17.88; As13 10.33 1.94 17.24; As14 6.91 4.02 17.28; As17 10.24 6.31 17.46; Ga25 10.34 1.94 14.77; P103 9.30 2.92 19.96; H104 9.65 1.59 18.81; H105 8.60 3.37 21.12; H106 10.62 3.07 20.47", "the path's end": "Ga3 12.79 2.12 17.48; Ga4 9.23 4.13 18.17; As13 10.40 2.14 17.24; As14 6.89 4.00 17.29; As17 10.22 6.24 17.44; Ga25 10.36 1.98 14.79; P103 9.08 3.65 20.46; H104 9.95 0.82 17.79; H105 8.70 4.97 20.83; H106 10.46 3.90 20.68"}, "run_times": ["relaxations with the learned potential PET-MAD and D3(BJ) (102 atoms): 23 s on 8 vCPUs (AMD EPYC).", "search for the step's paths with the learned potential PET-MAD and D3(BJ) (106 atoms): 1,007 s on 16 vCPUs (AMD EPYC).", "r²SCAN+rVV10 relaxation in our DFT code, with the learned potential PET-MAD choosing the steps, 3 runs (102 to 106 atoms): 148 to 450 s each on 16 vCPUs (AMD EPYC, Intel Xeon).", "r²SCAN+rVV10 single point in our DFT code, with a search for lower electronic states, 6 runs (102 to 106 atoms): 306 to 596 s each on 16 vCPUs (AMD EPYC, AMD EPYC 9755, Intel Xeon).", "r²SCAN+rVV10 relaxation of a molecule in our DFT code, with the learned potential PET-MAD choosing the steps, 2 runs (4 atoms): 12 to 22 s each on 8 vCPUs (AMD EPYC).", "r²SCAN+rVV10 single point of a molecule in our DFT code, with a search for lower electronic states (4 atoms): 16 s on 8 vCPUs (AMD EPYC).", "r²SCAN+rVV10 search for saddles and their ends in our DFT code, with the learned potential PET-MAD choosing the steps (106 atoms): 2,969 s on 16 vCPUs (Intel Xeon).", "rev-vdW-DF2 single point of a molecule in our DFT code, with a search for lower electronic states (4 atoms): 9 s on 8 vCPUs (AMD EPYC).", "RPBE single point of a molecule in our DFT code, with a search for lower electronic states (4 atoms): 6 s on 8 vCPUs (AMD EPYC).", "HSE06-D3(BJ) single point of a molecule in our DFT code, with a search for lower electronic states (4 atoms): 10 s on 8 vCPUs (AMD EPYC).", "ωB97M-V single point of a molecule in our DFT code, with a search for lower electronic states (4 atoms): 29 s on 8 vCPUs (AMD EPYC).", "rev-vdW-DF2 single point in our DFT code, with a search for lower electronic states (102 atoms): 386 s on 16 vCPUs (Intel Xeon).", "RPBE single point in our DFT code, with a search for lower electronic states (102 atoms): 469 s on 16 vCPUs (AMD EPYC 9755).", "HSE06-D3(BJ) single point in our DFT code, with a search for lower electronic states (102 atoms): 1,688 s on 32 vCPUs (AMD EPYC 9755).", "ωB97M-V single point in our DFT code, with a search for lower electronic states (102 atoms): 7,367 s on 32 vCPUs (AMD EPYC 9755).", "rev-vdW-DF2 single points on 3 structures in our DFT code, with a search for lower electronic states (106 atoms): 711 s on 16 vCPUs (Intel Xeon).", "RPBE single points on 3 structures in our DFT code, with a search for lower electronic states (106 atoms): 1,003 s on 16 vCPUs (Intel Xeon).", "HSE06-D3(BJ) single points on 3 structures in our DFT code, with a search for lower electronic states (106 atoms): 5,898 s on 32 vCPUs (AMD EPYC 9755).", "ωB97M-V single points on 3 structures in our DFT code, with a search for lower electronic states (106 atoms): 16,921 s on 32 vCPUs (AMD EPYC 9755).", "r²SCAN+rVV10 force constants by finite differences in our DFT code, 4 runs (102 to 106 atoms): 2,070 to 4,536 s each on 16 vCPUs (AMD EPYC, AMD EPYC 9755, Intel Xeon 6975P-C).", "r²SCAN+rVV10 force constants by finite differences in our DFT code (4 atoms): 36 s on 8 vCPUs (AMD EPYC)."]}